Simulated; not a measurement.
{"molecule": "Se(NH2)(NHtBu)", "what": "The cross section and rate for the ionisation of amido(tert-butylamido)selenium by electrons, with its polarisability, in the gas", "formula": "C4H12N2Se", "ligands": {"NH2": "amido", "NHtBu": "tert-butylamido"}, "about": "Each species is calculated as one molecule in vacuum, in its lowest form found. Molecules are chosen to fill series, and some have never been made.", "series": ["The ions of M(NH2)(NHtBu), in the gas", "The ions of Se(NHtBu)X, in the gas", "The ions of Se(NH2)X, in the gas"], "method": {"structure": "The lowest form found of the neutral, a singlet, from starts that the learned potential OrbMol-v2 proposed. It was relaxed in ωB97X-D3(BJ), in PySCF.", "cross_section": "The binary-encounter-Bethe (BEB) model of Kim and Rudd (Phys. Rev. A 50, 3954), a formula with no fitted constant, on the binding and kinetic energies of Hartree–Fock orbitals from PySCF 2.15.1. Those are in def2-TZVP. The level with the largest share (93%) of the orbital that ωB97X-D3(BJ)'s ion lacks is moved to ωB97M-V's vertical ionisation energy, as is any that lies above that, and the others keep Hartree–Fock's energies, which are often too deep. The rates depend strongly on those levels, so they're rougher than the peak. It's the total over all the ions that a collision gives, but leaves out excitation followed by autoionisation. Orbitals of like energies are listed together. Atoms beyond Ne have that basis uncontracted, and SBKJC core potentials, after Huo and Kim (Chem. Phys. Lett. 319, 576). Ionisation from those cores is left out.", "on_G₀W₀'s_levels": "The same sum, on ωB97X-D3(BJ)'s orbitals in that basis, with their binding energies from PySCF's G₀W₀ (density-fitted, by analytic continuation), and with no level moved. Each estimates a band of the photoelectron spectrum, without spin–orbit coupling, though beyond about 20 eV a real band often breaks up into satellites. Levels that DFT puts deeper than 40 eV only keep DFT's energies, and are marked so. A level's make-up is Löwdin's, in the free atoms' orbitals.", "dipole_and_polarisability": "ωB97M-V without its VV10 term, in PySCF, with all electrons in x2c-TZVPPall and diffuse functions. The polarisability is the electronic part alone, from the dipole in small static fields."}, "checks_against_measurements": ["On 13 measured peak cross sections of main-group molecules (etchants, CO2 and halides of Si, Ga, Ge and Sn), BEB on Hartree–Fock's levels is off by a mean of 1.54 Å² (20.6%), and it misses the limits that were set beforehand (20% in values, 50% in their differences, and 85% of those with the right sign). Its mean signed error is -9.8%, and its largest is 3.71 Å². Its differences between related molecules are 38% off, and 10 of the 11 that are clearly not zero have the right sign. On those 13, BEB on G₀W₀'s levels is off by 22.7%, and misses the limits too. On 7 more (alcohols, oxides of nitrogen and C2H2), which are too few to judge, the two are off by 12.5% and 20.6%, or 16.1% and 19.5% with a rough value for SiMe4.", "The rates, and the cross sections away from the peak, aren't checked.", "On 240 measured photoelectron bands up to 20 eV, of 50 small closed-shell molecules with no metal (matched in order), G₀W₀ is off by a mean of 0.24 eV (1.6%) and at most 1.0 eV, which passes the limit of 3% that was set beforehand. On 58 measured first bands of closed shells, many with heavy atoms, G₀W₀ is off by a mean of 0.15 eV (1.3%) and at most 0.5 eV, which passes the limit of 3% that was set beforehand. Radicals' aren't checked.", "On 16 measured polarisabilities (of hydrides, halides, three metallocenes and OsO4), ωB97M-V is off by a mean of 0.31 Å³ (3.6%), which passes the limit of 6% that was set beforehand, as do its trends. It had no case like this one, so this counts as unchecked."], "vertical_ionisation_energy_eV": {"ωB97M-V": 8.45, "PBE0-D3(BJ)": 8.32, "r²SCAN-D4": 8.21, "B2GP-PLYP-D3(BJ)": 8.42, "CCSD(T)": 8.51}, "Hartree–Fock_orbitals_[binding_eV,kinetic_eV,electrons]": [[8.9, 20.0, 2, "moved to the ionisation energy"], [10.2, 41.7, 2], [11.3, 43.9, 2], [12.8, 34.2, 2], [13.1, 33.3, 2], [13.5, 32.1, 2], [14.0, 28.6, 2], [14.4, 30.9, 4], [15.1, 27.3, 2], [15.7, 28.4, 2], [16.8, 28.0, 4], [17.5, 32.0, 2], [18.1, 32.7, 2], [20.4, 36.4, 2], [23.3, 26.5, 2], [25.5, 34.4, 4], [28.3, 39.1, 2], [31.3, 45.4, 2], [32.9, 40.9, 2], [305.6, 435.9, 8], [423.4, 601.9, 4]], "BEB_cross_section_Å²": {"10 eV": 0.41, "12 eV": 1.17, "15 eV": 2.85, "20 eV": 6.89, "30 eV": 12.9, "50 eV": 18.0, "70 eV": 19.1, "100 eV": 18.5, "200 eV": 14.6, "500 eV": 8.54, "1000 eV": 5.16}, "its_peak": {"eV": 74, "Å²": 19.1}, "BEB_rate_coefficient_for_Maxwellian_electrons_m³_per_s": {"kT = 2 eV": {"value": 6.3e-16, "with_the_methods'_highest_and_lowest_ionisation_energies": [6.2e-16, 7.1e-16]}, "kT = 3 eV": {"value": 4.4e-15, "with_the_methods'_highest_and_lowest_ionisation_energies": [4.3e-15, 4.7e-15]}, "kT = 5 eV": {"value": 2.6e-14, "with_the_methods'_highest_and_lowest_ionisation_energies": [2.6e-14, 2.7e-14]}, "kT = 10 eV": {"value": 1.3e-13, "with_the_methods'_highest_and_lowest_ionisation_energies": [1.3e-13, 1.3e-13]}}, "on_G₀W₀'s_levels": {"G₀W₀_levels_[binding_eV,kinetic_eV,electrons,make-up]": [[8.5, 21.3, 2, "88% Se 4p"], [9.1, 43.6, 2, "70% N 2p"], [10.2, 45.0, 2, "79% N 2p"], [11.9, 34.9, 2, "61% C 2p"], [12.2, 34.2, 2, "64% C 2p, 25% H 1s"], [12.6, 31.8, 2, "29% C 2p, 26% N 2p"], [13.3, 30.7, 4, "51% C 2p, 36% H 1s"], [13.7, 30.6, 2, "46% C 2p, 30% H 1s"], [14.1, 27.7, 2, "45% C 2p, 27% H 1s"], [14.7, 28.9, 2, "47% C 2p, 26% H 1s"], [15.5, 28.7, 4, "52% C 2p, 20% H 1s"], [16.2, 33.2, 2, "38% N 2p, 30% C 2p"], [16.7, 32.4, 2, "47% N 2p, 26% H 1s"], [18.4, 37.5, 2, "26% H 1s, 23% N 2p"], [20.6, 29.0, 2, "43% Se 4s, 24% N 2p"], [22.5, 35.1, 4, "45% C 2s, 32% H 1s"], [24.6, 39.9, 2, "36% C 2s, 20% H 1s"], [27.0, 45.2, 2, "49% N 2s, 21% H 1s"], [28.0, 40.2, 2, "42% N 2s"], [279.6, 435.5, 8, "99% C 1s", "DFT's"], [392.1, 601.4, 4, "100% N 1s", "DFT's"]], "BEB_cross_section_Å²": {"10 eV": 0.48, "12 eV": 1.43, "15 eV": 3.72, "20 eV": 8.49, "30 eV": 15.3, "50 eV": 20.6, "70 eV": 21.6, "100 eV": 20.8, "200 eV": 16.2, "500 eV": 9.41, "1000 eV": 5.67}, "its_peak": {"eV": 70, "Å²": 21.6}, "BEB_rate_coefficient_for_Maxwellian_electrons_m³_per_s": {"kT = 2 eV": 7.8e-16, "kT = 3 eV": 5.4e-15, "kT = 5 eV": 3.2e-14, "kT = 10 eV": 1.6e-13}, "agreement": "Its first level, at 8.55 eV, is 1% above ωB97M-V's vertical ionisation energy without its spin–orbit shift. Its peak is 13% above that on Hartree–Fock's levels, and its rate at kT = 3 eV is 24% above theirs."}, "in_ωB97M-V": {"dipole_moment_D": 2.06, "mean_polarisability_Å³": 14.5}, "atoms_in_ωB97X-D3(BJ)_Å": "Se 0.000 0.000 0.000; N 0.520 -1.271 -1.204; H 1.239 -0.918 -1.824; H -0.265 -1.605 -1.751; C -2.641 2.014 0.183; C -2.043 1.640 -1.181; C -2.179 2.818 -2.153; C -2.754 0.410 -1.751; N -0.596 1.347 -1.088; H -2.531 1.180 0.894; H -3.714 2.249 0.097; H -2.129 2.896 0.602; H -1.753 2.561 -3.134; H -3.238 3.089 -2.289; H -1.652 3.707 -1.768; H -2.332 0.145 -2.733; H -3.830 0.608 -1.872; H -2.643 -0.452 -1.075; H -0.048 2.185 -0.944", "run_times": ["ωB97X-D3(BJ) relaxations of a neutral species, with its vibrations, and its single points in four functionals and with spin–orbit coupling, and its ions at that structure, its Hartree–Fock orbitals and its dipole in small fields, in PySCF (19 atoms): 724 s on 8 vCPUs (AMD EPYC).", "ωB97X-D3(BJ) single points of a neutral and its cation, with the neutral's Hartree–Fock orbitals and G0W0 levels, in PySCF (19 atoms): 139 s on 8 vCPUs (AMD EPYC)."]}